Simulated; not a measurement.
{"formula": "Na2Pt(OH)6", "space_group": "P-3", "property": "one free layer's structure and bands, and the energy to peel it off the crystal", "method": {"name": "r²SCAN+rVV10, with HSE06 for the gap that is marked so", "program": "dft", "known_error": "In our tests its exfoliation energies lay within the wide scatter of measurements for three crystals and 35% under the one measurement for a fourth, the gaps of 11 monolayers were on average a fifth narrower than tunnelling spectra give on a substrate (which itself narrows them), and the ionisation energies of three dichalcogenides were within 0.15 eV of the usual values on a substrate, so that with the narrow gaps their affinities came out 0.4 to 0.6 eV too large, while wide-gap BN's ionisation energy was 1.5 eV too small. Those tests were all without HSE06."}, "notes": ["The layers touch through hydrogen atoms and may be held by hydrogen bonds, which hold none of the crystals in our tests.", "The layer's other figures leave out spin–orbit coupling.", "The shortest contact between the crystal's layers is H–H.", "The layer was relaxed with about 14 Å of vacuum between its images, keeping its symmetry, and wasn't tested for distortions or unstable vibrations. Its cell is converged to about 0.3% by its stress, with any steps made between relaxations in fixed cells.", "The space group and the ground state are the bulk crystal's, as are the sizes of the errors in the later notes, though their warnings about the method hold for the layer too.", "The remaining notes are on the crystal's structure and ground state.", "In our tests on compounds of Rh, Ir, Pd, Pt or Au with oxygen or a halogen, the gap in r²SCAN+rVV10 was typically 30 to 50% narrower than HSE06's, which may itself be too wide."], "caution": "Some of these results are doubtful; see the notes after them.", "structure": {"free_layer": {"layer_group_in_its_standard_setting": "p-3", "cell": {"a": 5.675, "b": 5.675, "gamma": 120.0}, "columns": ["element", "x", "y", "height_Å"], "atoms": [["Na", 0.6667, 0.3333, -0.364], ["Na", 0.3333, 0.6667, 0.364], ["Pt", 0.0, 0.0, 0.0], ["O", 0.0326, 0.3047, -1.156], ["O", 0.2721, 0.9674, -1.156], ["O", 0.6953, 0.7279, -1.156], ["O", 0.3047, 0.2721, 1.156], ["O", 0.7279, 0.0326, 1.156], ["O", 0.9674, 0.6953, 1.156], ["H", 0.161, 0.3238, -1.839], ["H", 0.1628, 0.839, -1.839], ["H", 0.6762, 0.8372, -1.839], ["H", 0.3238, 0.1628, 1.839], ["H", 0.8372, 0.161, 1.839], ["H", 0.839, 0.6762, 1.839]], "relaxed_in": "r²SCAN+rVV10"}, "bulk_crystal": {"cell": {"a": 5.758, "c": 4.545}, "sites": [["Na", "2d", "1/3", "2/3", -0.056], ["Pt", "1a", 0, 0, 0], ["O", "6g", 0.0216, 0.3025, 0.247], ["H", "6g", 0.1479, 0.3325, 0.4057]], "relaxed_in": "r²SCAN+rVV10", "starting_structure": "a measured one, of the deuterated compound, from the Crystallography Open Database"}}, "values": {"exfoliation_energy_meV_per_Å2": 35.1, "exfoliation_energy_meV_per_atom": 67, "layer_band_gap_eV": 3.6, "layer_gap_is_direct": true, "layer_valence_top_at": "M", "layer_conduction_bottom_at": "M", "layer_band_gap_hse06_eV": 5.02, "layer_band_gap_with_spin_orbit_eV": 3.41, "layer_ionisation_energy_eV": 5.19, "layer_electron_affinity_eV": 1.58, "layer_magnetic_order": "none", "layer_thickness_between_outermost_nuclei_Å": 3.68, "layer_strain_when_freed_percent": -1.5, "layer_spacing_in_the_crystal_Å": 4.54, "shortest_contact_between_layers_Å": 1.87}, "ground_state": {"method": "r²SCAN+rVV10", "program": "dft", "energy_above_hull_meV_per_atom": 0, "magnetic_order": "none"}, "notes_on_the_results": {"notes": ["Where the edges lie is less sure than the gap, since other valleys may come close.", "In HSE06, by the DFT code, at the same positions and without spin–orbit coupling, the layer's gap is 5.02 eV, direct or nearly so. The crystal's gap in HSE06 is 4.48 eV.", "In the DFT code's r²SCAN+rVV10, the layer's gap is 3.41 eV with spin–orbit coupling and 3.60 eV without."]}, "run_times": {"this_property": ["r²SCAN+rVV10 single point, 14 runs (15 atoms): from 6 s to 11 s (both of those: 96 k-points) on 4 vCPUs (AMD EPYC), summing to 2.1 min.", "r²SCAN+rVV10 single point (15 atoms, 96 k-points): 5 s on 16 vCPUs (AMD EPYC).", "r²SCAN+rVV10 relaxation in a fixed cell, 6 runs (15 atoms): from 6 s (16 k-points, cell with vacuum, 4 steps) to 16 s (96 k-points, 10 steps) on 16 vCPUs (AMD EPYC), summing to 55 s.", "r²SCAN+rVV10 single point with band energies, 4 runs (15 atoms, 16 k-points, cell with vacuum): from 6 s to 9 s (both of those: bands at 24 k-points) on 16 vCPUs (AMD EPYC), summing to 28 s.", "HSE06 single point with band energies, 2 runs (15 atoms): 13 s (12 k-points, bands at 1 k-point, cell with vacuum) and 16 s (4×4×4 k-mesh, bands at 2 k-points) on 16 vCPUs (AMD EPYC).", "r²SCAN+rVV10+SOC single point with band energies, 2 runs (15 atoms, 12 k-points, cell with vacuum): 7 s (bands at 9 k-points) and 13 s (with a search for the band edges over many further k-points) on 16 vCPUs (AMD EPYC).", "Together these used 45 vCPU-minutes."]}}